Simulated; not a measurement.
{"formula": "MgAg6Zn8", "space_group": "R-3", "property": "Bader charges", "method": {"name": "r²SCAN, with Bader's analysis of the density", "program": "our DFT code", "known_error": "In our tests on over 100 crystals, our DFT code's and VASP's mean charges of an element differed by 0.01 e in the median, and by about 0.3 e at most, in perchlorates, where our DFT code's match a calculation with all the electrons."}, "notes": ["Sites are numbered by element in the order of the structure's list, and are given only where an element's atoms differ by 0.05 e or more.", "A Bader charge is not an oxidation state: in a salt it's usually smaller, and in an alloy it also counts how the atoms share the space.", "Our own script averages the atoms' charges, and gives any maximum of the density on a bond between two like atoms of a non-metal or metalloid to those atoms.", "Electrons between the atoms, as in an electride, count as an atom's unless the density has a maximum there."], "values": {"mean_charges_e": {"Mg": 1.55, "Ag": -0.36, "Zn": 0.08}, "charges_of_unlike_sites_e": {"Zn1": 0.12, "Zn2": 0.06}, "mean_basin_volumes_Å3": {"Mg": 6.9, "Ag": 19.8, "Zn": 15.4}}, "structure": {"cell": {"a": 7.329, "c": 16.048}, "sites": [["Mg", "3a", 0, 0, 0], ["Ag", "18f", 0.0249, 0.25, 0.6308], ["Zn", "6c", 0, 0, 0.2334], ["Zn", "18f", 0.0004, 0.3163, 0.1354]], "relaxed_in": "r²SCAN", "starting_structure": "a calculated one from the Alexandria database"}, "ground_state": {"method": "r²SCAN", "program": "our DFT code", "energy_above_hull_meV_per_atom": 92, "magnetic_order": "none"}, "run_times": {"this_property": ["Our DFT code, r²SCAN single point with Bader charges (15 atoms, 448 k-points): 46 s on 16 vCPUs (Intel Xeon)."]}}